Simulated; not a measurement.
{"formula": "Sr6PdPt2", "space_group": "P-31m", "property": "electric field gradients and quadrupole couplings", "method": {"name": "r²SCAN", "program": "dft", "known_error": "In our tests on 74 crystals, 83 quadrupole couplings of various elements lay typically 10% from the measured ones, and within 25% four times in five, though small ones can be far off."}, "notes": ["Spin–orbit coupling is left out, which can move the gradients at and beside Pt. In our tests it moved some heavy elements' by next to nothing, and Bi's in Bi₂Se₃ by over half."], "caution": "Some of these results are doubtful; see the notes after them.", "structure": {"cell": {"a": 7.427, "c": 7.125}, "sites": [["Sr", "6k", 0.3348, 0, 0.2587], ["Pd", "1a", 0, 0, 0], ["Pt", "2d", "1/3", "2/3", 0.5]], "relaxed_in": "r²SCAN", "starting_structure": "a calculated one from the Alexandria database"}, "values": {"sites": null}, "ground_state": {"method": "r²SCAN", "program": "dft", "energy_above_hull_meV_per_atom": 38, "magnetic_order": "none"}, "notes_on_the_results": {"notes": ["The gradients are for atoms at rest. Vzz is the tensor's principal value of largest size, in 10²¹ V/m², and η its asymmetry. None is given as a value, since a gradient at Pt didn't settle.", "The gradient at Pt didn't settle, since its Vzz of about −0.13 changes by 0.11 on a coarser mesh of k-points.", "Vzz at other sites: Sr −5.44 (with η = 0.88, so of unsure sign), Pd +0.08.", "At another element's site that isn't called unsure, a coarser mesh of k-points may change the gradient by up to a quarter, or by 0.04 × 10²¹ V/m² where it is small."]}, "run_times": {"this_property": ["r²SCAN single point with electric field gradients, 2 runs (9 atoms, 800 eV cutoff): 36 s (1,452 k-points) and 37 s (9×9×9 k-mesh) on 16 vCPUs (AMD EPYC)."]}}